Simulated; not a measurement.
{"pair": "H–B", "atomic_numbers": [1, 5], "series": ["Short-range repulsion between H and another atom", "Short-range repulsion between B and another atom"], "about": "The energy of two neutral atoms as they're pushed together, over that of the separate atoms in the same method. It sets how an ion scatters and slows in plasma etching, sputtering and implantation. Each value is that of the lowest electronic state found with the nuclei at rest. A real collision can be too fast to stay in that state, and can eject electrons, and in a solid the neighbours change the last few eV.", "method": "All-electron calculations in PySCF, spin-unrestricted, with scalar relativity (spin-free X2C), Gaussian nuclei, density fitting and no spin–orbit coupling. The basis is Dyall's uncontracted all-electron triple-zeta one, to which we added even-tempered diffuse functions, and d and f functions in its gaps. It has no counterpoise correction. Of the functionals, r²SCAN is the main one, and only ωB97M-V has a term for dispersion.", "search": "At each distance r²SCAN searched the spins and the numbers of filled σ, π, δ and φ orbitals, in the like double-zeta basis, with real orbitals and the symmetry C2v. It moved one electron at a time, tried the neighbouring distances' configurations and orbitals, and tried opposite spins on the two atoms. The other methods ranked up to twelve of its configurations within 2 eV of its lowest, in that basis. Its own lowest few and each of theirs were then run in the triple-zeta basis, where each method gives its lowest. They all start from r²SCAN's orbitals, so they can miss a state that it puts higher or lacks, as where Hartree–Fock would part the two spins further, or slide into another of the same symmetry. No solution's stability was tested, so one may be a saddle point, and too high. For each free atom, up to eight within 2 eV were run in every method. A d-block atom was also run from every high-spin filling of its s and d orbitals, and of their hybrids. Under about 100 eV, Hartree–Fock then made a like search of its own for the pair, and gives the lower of its two results. MP2 and CCSD(T) weren't run on that search's states.", "correlated_methods": "CCSD(T) is unrestricted MP2 in the triple-zeta basis, plus the difference between CCSD(T) and MP2 in the double-zeta one, without its highest empty orbitals. For the pair it's the lowest over the configurations that are lowest in r²SCAN, ωB97M-V or MP2. A run with an amplitude over 0.6 has broken down, and isn't counted, for the pair or for an atom. CCSD(T) also needs the same Hartree–Fock determinant in both bases. So under 100 eV it isn't given where a jump in the difference between their MP2 correlation energies suggests otherwise, as at about 0.2% of points. MP2 and CCSD(T) correlate all 6 electrons.", "formulas": "ZBL, Kr–C and Molière aren't calculations of this pair. They're the general screened Coulomb formulas that simulators of sputtering and implantation use, with the last two on Firsov's screening length, as in SDTrimSP's manual (Mutzke et al., report IPP 2019-02).", "numerical_checks": "A sample of 89 pairs was searched again, about twice as widely. Atoms with open d shells are the hardest to search, and there is one such atom in 39 of those pairs, and two in 14. Of the sample's 1845 distances, the second search was over 0.05 eV lower at 5 (at worst by 0.08 eV, for Mg–La at 2.2 Å, or 4% of its energy of 2.11 eV), and the first at 4 (at worst by 0.12 eV, for Br–Zr at 2 Å, or 7.1% of its energy of -1.67 eV). At 24 test geometries of 12 pairs, a much finer grid, exact integrals on the same density, and dropping fewer nearly dependent functions each moved r²SCAN's repulsion by at most 0.004 eV, and at most 0.7%.", "lab_check": "This sort of pair hasn't been checked against measurements, which we have only for pairs of noble gases. Pairs of noble gases missed our check against 26 curves of 14 pairs, which were fitted to the scattering of fast beams between 1954 and 1974, and mostly come from one review (Leonas, Sov. Phys. Usp. 15, 266 (1973)). At the middles of those curves, from 0.4 to 78 eV, r²SCAN's closest approach is off by a mean 5.4% (the mark was 5%, the signed mean is +3.7% and the worst 13%), CCSD(T)'s by 5.4% and the ZBL formula's by 9.7%. In its changes between pairs, of a mean 0.61 Å, r²SCAN is off by 21% (the mark was a third), with the right sign in 219 of the 222 over 0.1 Å.", "free_atoms_in_r²SCAN": {"H": {"spin": 1, "highest_filled_level_eV": -8.03}, "B": {"spin": 1, "highest_filled_level_eV": -4.58}}, "energies_eV": [{"distance_Å": 0.05, "r²SCAN": 1125.6, "LDA": 1126.9, "PBE0": 1125.9, "ωB97M-V": 1125.5, "Hartree–Fock": 1126.6, "MP2": 1125.8, "CCSD(T)": 1125.8, "ZBL": 1089.1, "Kr–C": 1154.1, "Molière": 1103.8}, {"distance_Å": 0.07, "r²SCAN": 733.3, "LDA": 734.3, "PBE0": 733.6, "ωB97M-V": 733.1, "Hartree–Fock": 734.2, "MP2": 733.5, "CCSD(T)": 733.5, "ZBL": 705.2, "Kr–C": 759.3, "Molière": 723.0}, {"distance_Å": 0.1, "r²SCAN": 452.8, "LDA": 453.3, "PBE0": 453.0, "ωB97M-V": 452.6, "Hartree–Fock": 453.7, "MP2": 452.9, "CCSD(T)": 452.9, "ZBL": 430.7, "Kr–C": 472.7, "Molière": 449.5}, {"distance_Å": 0.125, "r²SCAN": 329.9, "LDA": 330.2, "PBE0": 330.2, "ωB97M-V": 329.9, "Hartree–Fock": 330.9, "MP2": 330.1, "CCSD(T)": 330.1, "ZBL": 309.9, "Kr–C": 344.7, "Molière": 328.2}, {"distance_Å": 0.15, "r²SCAN": 252.6, "LDA": 252.7, "PBE0": 252.9, "ωB97M-V": 252.6, "Hartree–Fock": 253.6, "MP2": 252.9, "CCSD(T)": 252.8, "ZBL": 233.7, "Kr–C": 263.0, "Molière": 250.8}, {"distance_Å": 0.2, "r²SCAN": 162.7, "LDA": 162.3, "PBE0": 162.9, "ωB97M-V": 162.3, "Hartree–Fock": 163.8, "MP2": 162.9, "CCSD(T)": 162.7, "ZBL": 145.3, "Kr–C": 167.2, "Molière": 159.9}, {"distance_Å": 0.25, "r²SCAN": 112.5, "LDA": 111.9, "PBE0": 112.5, "ωB97M-V": 112.0, "Hartree–Fock": 113.8, "MP2": 112.6, "CCSD(T)": 112.4, "ZBL": 97.59, "Kr–C": 114.9, "Molière": 110.1}, {"distance_Å": 0.3, "r²SCAN": 80.54, "LDA": 79.94, "PBE0": 80.55, "ωB97M-V": 80.1, "Hartree–Fock": 81.92, "MP2": 80.65, "CCSD(T)": 80.48, "ZBL": 68.92, "Kr–C": 83.12, "Molière": 79.75}, {"distance_Å": 0.35, "r²SCAN": 58.64, "LDA": 58.09, "PBE0": 58.64, "ωB97M-V": 58.2, "Hartree–Fock": 59.92, "MP2": 58.71, "CCSD(T)": 58.57, "ZBL": 50.43, "Kr–C": 62.36, "Molière": 60.01}, {"distance_Å": 0.4, "r²SCAN": 42.94, "LDA": 42.44, "PBE0": 42.93, "ωB97M-V": 42.48, "Hartree–Fock": 44.09, "MP2": 42.95, "CCSD(T)": 42.82, "ZBL": 37.9, "Kr–C": 48.09, "Molière": 46.5}, {"distance_Å": 0.45, "r²SCAN": 31.37, "LDA": 30.92, "PBE0": 31.35, "ωB97M-V": 30.91, "Hartree–Fock": 32.42, "MP2": 31.34, "CCSD(T)": 31.22, "ZBL": 29.11, "Kr–C": 37.87, "Molière": 36.88}, {"distance_Å": 0.5, "r²SCAN": 22.72, "LDA": 22.32, "PBE0": 22.7, "ωB97M-V": 22.27, "Hartree–Fock": 23.69, "MP2": 22.66, "CCSD(T)": 22.56, "ZBL": 22.75, "Kr–C": 30.34, "Molière": 29.82}, {"distance_Å": 0.6, "r²SCAN": 11.25, "LDA": 10.9, "PBE0": 11.23, "ωB97M-V": 10.82, "Hartree–Fock": 12.07, "MP2": 11.14, "CCSD(T)": 11.05, "ZBL": 14.49, "Kr–C": 20.25, "Molière": 20.41}, {"distance_Å": 0.7, "r²SCAN": 4.608, "LDA": 4.279, "PBE0": 4.584, "ωB97M-V": 4.212, "Hartree–Fock": 5.368, "MP2": 4.481, "CCSD(T)": 4.391, "ZBL": 9.66, "Kr–C": 14.06, "Molière": 14.62}, {"distance_Å": 0.8, "r²SCAN": 0.759, "LDA": 0.424, "PBE0": 0.729, "ωB97M-V": 0.394, "Hartree–Fock": 1.483, "MP2": 0.626, "CCSD(T)": 0.536, "ZBL": 6.666, "Kr–C": 10.06, "Molière": 10.83}, {"distance_Å": 0.9, "r²SCAN": -1.435, "LDA": -1.791, "PBE0": -1.472, "ωB97M-V": -1.77, "Hartree–Fock": -0.73, "MP2": -1.563, "CCSD(T)": -1.658, "ZBL": 4.729, "Kr–C": 7.365, "Molière": 8.219}, {"distance_Å": 1.0, "r²SCAN": -2.631, "LDA": -3.013, "PBE0": -2.674, "ωB97M-V": -2.938, "Hartree–Fock": -1.924, "MP2": -2.744, "CCSD(T)": -2.849, "ZBL": 3.432, "Kr–C": 5.5, "Molière": 6.354}], "closest_approach": {"about": "The turning point of a head-on collision with that energy in the centre-of-mass frame, by interpolating each method's energies.", "values": [{"energy_eV": 1, "distance_Å": {"r²SCAN": 0.792, "LDA": 0.781, "PBE0": 0.791, "ωB97M-V": 0.78, "Hartree–Fock": 0.817, "MP2": 0.787, "CCSD(T)": 0.784, "ZBL": 1.442, "Kr–C": 1.708, "Molière": 1.861}, "formulas'_errors_in_%_of_r²SCAN's_distance": {"ZBL": 82.2, "Kr–C": 115.8, "Molière": 135.0}, "of_the_methods_but_Hartree–Fock": {"spread_in_%_of_r²SCAN's_distance": 1.5, "against_ZBL": "all stop the atoms closer together"}}, {"energy_eV": 3, "distance_Å": {"r²SCAN": 0.735, "LDA": 0.728, "PBE0": 0.735, "ωB97M-V": 0.726, "Hartree–Fock": 0.754, "MP2": 0.732, "CCSD(T)": 0.73, "ZBL": 1.044, "Kr–C": 1.227, "Molière": 1.323}, "formulas'_errors_in_%_of_r²SCAN's_distance": {"ZBL": 42.0, "Kr–C": 66.9, "Molière": 80.0}, "of_the_methods_but_Hartree–Fock": {"spread_in_%_of_r²SCAN's_distance": 1.2, "against_ZBL": "all stop the atoms closer together"}}, {"energy_eV": 10, "distance_Å": {"r²SCAN": 0.615, "LDA": 0.611, "PBE0": 0.615, "ωB97M-V": 0.61, "Hartree–Fock": 0.626, "MP2": 0.614, "CCSD(T)": 0.613, "ZBL": 0.691, "Kr–C": 0.802, "Molière": 0.828}, "formulas'_errors_in_%_of_r²SCAN's_distance": {"ZBL": 12.3, "Kr–C": 30.3, "Molière": 34.6}, "of_the_methods_but_Hartree–Fock": {"spread_in_%_of_r²SCAN's_distance": 0.9, "against_ZBL": "all stop the atoms closer together"}}, {"energy_eV": 30, "distance_Å": {"r²SCAN": 0.457, "LDA": 0.4547, "PBE0": 0.457, "ωB97M-V": 0.4547, "Hartree–Fock": 0.4626, "MP2": 0.4569, "CCSD(T)": 0.4563, "ZBL": 0.4441, "Kr–C": 0.503, "Molière": 0.4985}, "formulas'_errors_in_%_of_r²SCAN's_distance": {"ZBL": -2.8, "Kr–C": 10.0, "Molière": 9.1}, "of_the_methods_but_Hartree–Fock": {"spread_in_%_of_r²SCAN's_distance": 0.5, "against_ZBL": "all stop the atoms farther apart"}}, {"energy_eV": 100, "distance_Å": {"r²SCAN": 0.2672, "LDA": 0.2663, "PBE0": 0.2672, "ωB97M-V": 0.2665, "Hartree–Fock": 0.2692, "MP2": 0.2673, "CCSD(T)": 0.2671, "ZBL": 0.2467, "Kr–C": 0.2707, "Molière": 0.2642}, "formulas'_errors_in_%_of_r²SCAN's_distance": {"ZBL": -7.7, "Kr–C": 1.3, "Molière": -1.1}, "of_the_methods_but_Hartree–Fock": {"spread_in_%_of_r²SCAN's_distance": 0.4, "against_ZBL": "all stop the atoms farther apart"}}, {"energy_eV": 300, "distance_Å": {"r²SCAN": 0.1335, "LDA": 0.1335, "PBE0": 0.1336, "ωB97M-V": 0.1335, "Hartree–Fock": 0.1338, "MP2": 0.1335, "CCSD(T)": 0.1335, "ZBL": 0.1277, "Kr–C": 0.1374, "Molière": 0.133}, "formulas'_errors_in_%_of_r²SCAN's_distance": {"ZBL": -4.3, "Kr–C": 2.9, "Molière": -0.4}, "of_the_methods_but_Hartree–Fock": {"spread_in_%_of_r²SCAN's_distance": 0.1, "against_ZBL": "all stop the atoms farther apart"}}, {"energy_eV": 1000, "distance_Å": {"r²SCAN": 0.055, "LDA": 0.055, "PBE0": 0.055, "ωB97M-V": 0.055, "Hartree–Fock": 0.055, "MP2": 0.055, "CCSD(T)": 0.055, "ZBL": 0.0535, "Kr–C": 0.0562, "Molière": 0.0542}, "formulas'_errors_in_%_of_r²SCAN's_distance": {"ZBL": -2.7, "Kr–C": 2.3, "Molière": -1.5}, "of_the_methods_but_Hartree–Fock": {"spread_in_%_of_r²SCAN's_distance": 0.1, "against_ZBL": "all stop the atoms farther apart"}}]}, "momentum_transfer_cross_section": {"about": "The classical scattering integral of 1 − cos θ over the impact area, at that energy in the centre-of-mass frame, by our own quadrature. A calculated curve counts only where it's positive, so the pair's attraction is left out. The nuclear stopping is the energy that the moving atom loses to one at rest, integrated over the impact area, and so is that area times half its loss in a head-on collision. It's for the elements' mean masses, and leaves out electronic stopping.", "values": [{"energy_eV": 100, "area_Å²": {"r²SCAN": 0.352, "LDA": 0.349, "PBE0": 0.352, "ωB97M-V": 0.35, "Hartree–Fock": 0.359, "MP2": 0.352, "CCSD(T)": 0.351, "ZBL": 0.303, "Kr–C": 0.377, "Molière": 0.365}, "formulas'_errors_in_%_of_r²SCAN's_area": {"ZBL": -13.9, "Kr–C": 7.0, "Molière": 3.7}, "nuclear_stopping": {"H on B": {"energy_in_the_laboratory_eV": 109, "eV_Å²": {"r²SCAN": 6.0, "ZBL": 5.17}}, "B on H": {"energy_in_the_laboratory_eV": 1172, "eV_Å²": {"r²SCAN": 64.4, "ZBL": 55.4}}}}, {"energy_eV": 300, "area_Å²": {"r²SCAN": 0.108, "LDA": 0.108, "PBE0": 0.108, "ωB97M-V": 0.108, "Hartree–Fock": 0.109, "MP2": 0.108, "CCSD(T)": 0.108, "ZBL": 0.0938, "Kr–C": 0.112, "Molière": 0.106}, "formulas'_errors_in_%_of_r²SCAN's_area": {"ZBL": -13.3, "Kr–C": 3.2, "Molière": -2.1}, "nuclear_stopping": {"H on B": {"energy_in_the_laboratory_eV": 328, "eV_Å²": {"r²SCAN": 5.54, "ZBL": 4.8}}, "B on H": {"energy_in_the_laboratory_eV": 3517, "eV_Å²": {"r²SCAN": 59.4, "ZBL": 51.5}}}}, {"energy_eV": 1000, "area_Å²": {"r²SCAN": 0.0222, "LDA": 0.0223, "PBE0": 0.0223, "ωB97M-V": 0.0222, "Hartree–Fock": 0.0223, "MP2": 0.0223, "CCSD(T)": 0.0223, "ZBL": 0.0203, "Kr–C": 0.0233, "Molière": 0.0217}, "formulas'_errors_in_%_of_r²SCAN's_area": {"ZBL": -8.8, "Kr–C": 4.5, "Molière": -2.3}, "nuclear_stopping": {"H on B": {"energy_in_the_laboratory_eV": 1093, "eV_Å²": {"r²SCAN": 3.79, "ZBL": 3.46}}, "B on H": {"energy_in_the_laboratory_eV": 11724, "eV_Å²": {"r²SCAN": 40.7, "ZBL": 37.1}}}}]}, "electronic_states": {"about": "In r²SCAN. The screening is the energy as a share of the bare nuclei's repulsion. The spin is the excess of electrons with one spin over those with the other, or 2S. Where S² is well over S(S + 1), the determinant mixes several spin states, and its spin needn't be the true ground state's. Other methods' spins are given where their lowest configuration's differs. A dipole is positive if the second atom's end is. The next configuration's energy is over the lowest's, and is given only where one that was run lies within 1 eV. It has to differ in its numbers of σ, π, δ or φ electrons, or of doubly filled orbitals.", "values": [{"distance_Å": 0.05, "screening": 0.782, "electrons": "5 σ, 1 π", "spin": 2, "S²": 2.01, "highest_filled_level_eV": -6.69, "dipole_D": 0.0, "next_configuration_eV": 0.21, "starts_tried": 9}, {"distance_Å": 0.07, "screening": 0.713, "electrons": "5 σ, 1 π", "spin": 2, "S²": 2.01, "highest_filled_level_eV": -6.74, "dipole_D": 0.02, "next_configuration_eV": 0.42, "starts_tried": 11}, {"distance_Å": 0.1, "screening": 0.629, "electrons": "5 σ, 1 π", "spin": 2, "S²": 2.01, "highest_filled_level_eV": -6.77, "dipole_D": 0.07, "next_configuration_eV": 0.85, "starts_tried": 11}, {"distance_Å": 0.125, "screening": 0.573, "electrons": "5 σ, 1 π", "spin": 2, "S²": 2.01, "highest_filled_level_eV": -6.74, "dipole_D": 0.16, "starts_tried": 11}, {"distance_Å": 0.15, "screening": 0.526, "electrons": "5 σ, 1 π", "spin": 2, "S²": 2.01, "highest_filled_level_eV": -6.65, "dipole_D": 0.29, "next_configuration_eV": 0.82, "starts_tried": 10}, {"distance_Å": 0.2, "screening": 0.452, "electrons": "5 σ, 1 π", "spin": 2, "S²": 2.01, "highest_filled_level_eV": -6.31, "dipole_D": 0.56, "spin_in_other_methods": {"LDA": 0, "PBE0": 0, "ωB97M-V": 0, "MP2": 0, "CCSD(T)": 0}, "next_configuration_eV": 0.14, "starts_tried": 9}, {"distance_Å": 0.25, "screening": 0.391, "electrons": "6 σ", "spin": 0, "S²": 0.0, "highest_filled_level_eV": -6.52, "dipole_D": -1.34, "spin_in_other_methods": {"Hartree–Fock": 2}, "next_configuration_eV": 0.24, "starts_tried": 7}, {"distance_Å": 0.3, "screening": 0.336, "electrons": "6 σ", "spin": 0, "S²": 0.0, "highest_filled_level_eV": -6.33, "dipole_D": -1.67, "next_configuration_eV": 0.37, "starts_tried": 7}, {"distance_Å": 0.35, "screening": 0.285, "electrons": "6 σ", "spin": 0, "S²": 0.0, "highest_filled_level_eV": -6.11, "dipole_D": -1.94, "next_configuration_eV": 0.39, "starts_tried": 7}, {"distance_Å": 0.4, "screening": 0.239, "electrons": "6 σ", "spin": 0, "S²": 0.0, "highest_filled_level_eV": -5.91, "dipole_D": -2.15, "next_configuration_eV": 0.36, "starts_tried": 7}, {"distance_Å": 0.45, "screening": 0.196, "electrons": "6 σ", "spin": 0, "S²": 0.0, "highest_filled_level_eV": -5.76, "dipole_D": -2.31, "next_configuration_eV": 0.33, "starts_tried": 7}, {"distance_Å": 0.5, "screening": 0.158, "electrons": "6 σ", "spin": 0, "S²": 0.0, "highest_filled_level_eV": -5.63, "dipole_D": -2.43, "spin_in_other_methods": {"Hartree–Fock": 2}, "next_configuration_eV": 0.3, "starts_tried": 7}, {"distance_Å": 0.6, "screening": 0.0937, "electrons": "6 σ", "spin": 0, "S²": 0.0, "highest_filled_level_eV": -5.48, "dipole_D": -2.57, "spin_in_other_methods": {"Hartree–Fock": 2}, "next_configuration_eV": 0.26, "starts_tried": 7}, {"distance_Å": 0.7, "screening": 0.0448, "electrons": "6 σ", "spin": 0, "S²": 0.0, "highest_filled_level_eV": -5.4, "dipole_D": -2.6, "spin_in_other_methods": {"Hartree–Fock": 2}, "next_configuration_eV": 0.27, "starts_tried": 7}, {"distance_Å": 0.8, "screening": 0.00843, "electrons": "6 σ", "spin": 0, "S²": 0.0, "highest_filled_level_eV": -5.39, "dipole_D": -2.54, "next_configuration_eV": 0.3, "starts_tried": 7}, {"distance_Å": 0.9, "screening": -0.0179, "electrons": "6 σ", "spin": 0, "S²": 0.0, "highest_filled_level_eV": -5.42, "dipole_D": -2.41, "next_configuration_eV": 0.36, "starts_tried": 7}, {"distance_Å": 1.0, "screening": -0.0365, "electrons": "6 σ", "spin": 0, "S²": 0.0, "highest_filled_level_eV": -5.49, "dipole_D": -2.23, "next_configuration_eV": 0.43, "starts_tried": 7}]}, "convergence_with_the_basis": [{"distance_Å": 0.05, "r²SCAN_eV": {"double_zeta": 1125.8, "triple_zeta": 1125.6, "quadruple_zeta": 1125.6}, "triple_over_quadruple_in_%": 0.0}, {"distance_Å": 0.125, "r²SCAN_eV": {"double_zeta": 330.0, "triple_zeta": 329.9, "quadruple_zeta": 329.9}, "triple_over_quadruple_in_%": 0.0}, {"distance_Å": 0.45, "r²SCAN_eV": {"double_zeta": 31.46, "triple_zeta": 31.37, "quadruple_zeta": 31.36}, "triple_over_quadruple_in_%": 0.0}, {"distance_Å": 0.7, "r²SCAN_eV": {"double_zeta": 4.719, "triple_zeta": 4.608, "quadruple_zeta": 4.601}, "triple_over_quadruple_in_%": 0.2}], "against_VASP": {"about": "How close VASP's PAW files can come. These are other runs than those above: r²SCAN without spin and with Fermi smearing of 0.3 eV, for the pair and its atoms, so that both codes treat spin and occupations alike. The values are free energies. VASP had its PBE-made files, a cubic box of 11 Å and the stated cutoff. Its error is against PySCF with all electrons, and includes those of its frozen cores, its overlapping spheres, its cutoff and its box, and that of PySCF's basis. The box's reached 3.5% in tests with Cs, at 3 eV. VASP's error is given as a percentage only where the all-electron repulsion is over 3 eV. A null is a run that didn't converge or finish, as VASP's may not where its spheres overlap far.", "values": [{"distance_Å": 0.2, "all_electrons_eV": 161.9, "VASP_eV": {"H and B at 400 eV": 153.9, "H_h_GW and B_h_GW at 900 eV": 145.9}, "error_in_%": {"H and B at 400 eV": -5.0, "H_h_GW and B_h_GW at 900 eV": -9.9}}, {"distance_Å": 0.25, "all_electrons_eV": 111.6, "VASP_eV": {"H and B at 400 eV": 109.8, "H_h_GW and B_h_GW at 900 eV": 102.9}, "error_in_%": {"H and B at 400 eV": -1.6, "H_h_GW and B_h_GW at 900 eV": -7.8}}, {"distance_Å": 0.3, "all_electrons_eV": 79.63, "VASP_eV": {"H and B at 400 eV": 80.2, "H_h_GW and B_h_GW at 900 eV": 74.6}, "error_in_%": {"H and B at 400 eV": 0.7, "H_h_GW and B_h_GW at 900 eV": -6.3}}, {"distance_Å": 0.35, "all_electrons_eV": 57.73, "VASP_eV": {"H and B at 400 eV": 59.06, "H_h_GW and B_h_GW at 900 eV": 54.82}, "error_in_%": {"H and B at 400 eV": 2.3, "H_h_GW and B_h_GW at 900 eV": -5.0}}, {"distance_Å": 0.4, "all_electrons_eV": 42.02, "VASP_eV": {"H and B at 400 eV": 43.41, "H_h_GW and B_h_GW at 900 eV": 40.39}, "error_in_%": {"H and B at 400 eV": 3.3, "H_h_GW and B_h_GW at 900 eV": -3.9}}, {"distance_Å": 0.45, "all_electrons_eV": 30.45, "VASP_eV": {"H and B at 400 eV": 31.61, "H_h_GW and B_h_GW at 900 eV": 29.59}, "error_in_%": {"H and B at 400 eV": 3.8, "H_h_GW and B_h_GW at 900 eV": -2.8}}, {"distance_Å": 0.5, "all_electrons_eV": 21.8, "VASP_eV": {"H and B at 400 eV": 22.63, "H_h_GW and B_h_GW at 900 eV": 21.37}, "error_in_%": {"H and B at 400 eV": 3.8, "H_h_GW and B_h_GW at 900 eV": -2.0}}, {"distance_Å": 0.6, "all_electrons_eV": 10.32, "VASP_eV": {"H and B at 400 eV": 10.6, "H_h_GW and B_h_GW at 900 eV": 10.23}, "error_in_%": {"H and B at 400 eV": 2.7, "H_h_GW and B_h_GW at 900 eV": -0.9}}, {"distance_Å": 0.7, "all_electrons_eV": 3.681, "VASP_eV": {"H and B at 400 eV": 3.707, "H_h_GW and B_h_GW at 900 eV": 3.664}, "error_in_%": {"H and B at 400 eV": 0.7, "H_h_GW and B_h_GW at 900 eV": -0.5}}, {"distance_Å": 0.8, "all_electrons_eV": -0.167, "VASP_eV": {"H and B at 400 eV": -0.198, "H_h_GW and B_h_GW at 900 eV": -0.174}}, {"distance_Å": 0.9, "all_electrons_eV": -2.359, "VASP_eV": {"H and B at 400 eV": -2.383, "H_h_GW and B_h_GW at 900 eV": -2.365}}, {"distance_Å": 1.0, "all_electrons_eV": -3.551, "VASP_eV": {"H and B at 400 eV": -3.562, "H_h_GW and B_h_GW at 900 eV": -3.554}}, {"distance_Å": 1.1, "all_electrons_eV": -4.135, "VASP_eV": {"H and B at 400 eV": -4.139, "H_h_GW and B_h_GW at 900 eV": -4.135}}]}, "run_times": ["a free atom's levels in PySCF, in r²SCAN and then Hartree–Fock, to choose its frozen core, 2 runs (1 atoms): 2 s each on 16 vCPUs (AMD EPYC).", "all-electron runs of a free atom in PySCF: a search of its configurations in r²SCAN, and then LDA, PBE0, ωB97M-V, Hartree–Fock, MP2 and CCSD(T), 2 runs (1 atoms): 6 to 9 s each on 16 vCPUs (AMD EPYC).", "all-electron runs of the pair at each distance in PySCF: a search of its configurations in r²SCAN, and then LDA, PBE0, ωB97M-V, Hartree–Fock, MP2 and CCSD(T) (2 atoms): 69 s on 16 vCPUs (AMD EPYC).", "a search of the pair's configurations, in all-electron Hartree–Fock in PySCF (2 atoms): 10 s on 16 vCPUs (Intel Xeon).", "all-electron r²SCAN single points without spin in PySCF, of the pair and its atoms (2 atoms): 10 s on 16 vCPUs (AMD EPYC)."]}